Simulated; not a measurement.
{"reaction": "S(NEt2)2 → SH(NEt2) + EtN=CHMe", "what": "β-Hydride elimination from NEt2 in bis(diethylamido)sulfur, in the gas", "ligands": {"NEt2": "diethylamido"}, "about": "Each species is calculated as one uncharged molecule in vacuum, in its lowest form found, whatever its form in a real solid, liquid or vapour. Molecules are chosen to fill series, and some have never been made.", "series": ["β-Hydride elimination from NEt2 in M(NEt2)2, in the gas", "β-Hydride elimination from X in SX2, in the gas"], "method": {"program": "The DFT code, in Gaussian basis sets, with all electrons and scalar relativity (X2C).", "structures": "Shapes, conformers and spins were searched with the learned potential OrbMol-v2. The lowest few of each spin were then relaxed in PBE0-D3(BJ), which also gave the harmonic vibrations. That used x2c-TZVPPall on C and H, and the energies' basis on other atoms.", "energies": "Single points on those structures, each with a search for lower electronic states, in x2c-TZVPPall (quadruple zeta from K on) with added diffuse functions, and with no counterpoise correction. Open shells are unrestricted, and so is a singlet where that lowers it. Each species has the spin that is lowest in ωB97M-V, which is the main method. ωB97M(2) is a double hybrid.", "CCSD(T)": "On restricted Hartree–Fock orbitals, in x2c-TZVPPall, plus MP2's change on going to x2c-QZVPPall with added diffuse functions. Hf to Hg instead have cc-pwCVTZ-PP and cc-pwCVQZ-PP, with core potentials. The valence is correlated, with any shells just under it, and the rest is frozen. It isn't extrapolated to a complete basis.", "thermal_terms": "An ideal gas at 1 bar, of rigid rotors with PBE0-D3(BJ)'s unscaled harmonic vibrations. The entropy of modes under about 100 cm⁻¹ is damped by Grimme's formula. Only one conformer counts, so entropies and free energies of floppy molecules are rough. All the methods share these terms, and the spin–orbit shift.", "charges_and_bond_orders": "Intrinsic charges and spin populations come from the DFT code's own form of intrinsic atomic orbitals, and bond orders are Wiberg–Mayer indices in similar orbitals.", "spin_orbit_coupling": "Only degenerate radicals' first-order lowering is counted, from their PBE0 orbitals, or for a free atom from the DFT code's built-in PBE atom."}, "check_against_measurements": "This kind of step is unchecked, as the check had no such case. On 16 measured enthalpies of reductive elimination (of H2, CH4, SiH4 or a halogen, mostly from groups 13 and 14), ωB97M-V is off by a mean of 11 kJ/mol (3.7%), and passes the marks that were set beforehand.", "check_of_the_search": "Of 139 random reactions that were searched again, with 2.5 times the effort and other random starts, 0 of 263 species and 2 of 32 saddles came out over 4 kJ/mol lower. The largest fall in a barrier was 41 kJ/mol (13%). The reaction enthalpies moved by a mean of 0.1 kJ/mol (0.04%). That leaves out 1 whose repeat hadn't ended.", "doubts": ["Some of these results are doubtful; see the notes after them."], "products_less_reactants": {"enthalpy_at_298_K_kJ_per_mol": {"ωB97M-V": 36.2, "PBE0-D3(BJ)": 44.7, "r²SCAN-D4": 35.3, "ωB97M(2)": 35.5, "CCSD(T)": 31.5}, "agreement": "The 5 values agree on its sign. They span 13 kJ/mol, or 37% of ωB97M-V's.", "its_parts_kJ_per_mol": {"ωB97M-V electronic energy": 51.9, "spin–orbit shift": 0.0, "PBE0-D3(BJ) zero-point energy": -16.8, "heating to 298 K": 1.1}, "PBE0-D3(BJ)_entropy_at_298_K_J_per_mol_K": 189, "ωB97M-V_Gibbs_energy_at_1_bar_kJ_per_mol": {"298 K": -20, "500 K": -61, "700 K": -103}, "D3(BJ)_dispersion's_part_of_PBE0's_value_kJ_per_mol": 22.8}, "barrier": {"path": "One step, in the reactant's spin, in which a hydrogen moves from the ligand's β carbon to the centre, through a four-membered ring. No other mechanism was searched, and one may be faster.", "search": "It's the lowest found in 48 tries with the learned potential OrbMol-v2, refined in PBE0-D3(BJ). Only the potential's own saddle, which lies close by, was followed downhill to both sides.", "check_against_measurements": "This reaction counts as unchecked, as the check had too few cases like it. A check on 9 measured activation energies (of β-hydride elimination from alkyls of B, Al and Ga, and of the decay of SiH4, Si2H6 and GeH4) missed its marks, as only 5 gave a saddle in PBE0. With ωB97M-V added for such saddles, 9 of the same cases give one, and ωB97M-V is off by a mean of 10 kJ/mol (6.3%), and most on Si2H6, whose saddle lies under its products. Its changes between like molecules are 83% off, and too few are clear for a verdict.", "from_the_separate_reactants_to_the_saddle_without_tunnelling": {"enthalpy_at_298_K_kJ_per_mol": {"ωB97M-V": 231.2, "PBE0-D3(BJ)": 201.1, "r²SCAN-D4": 169.4, "ωB97M(2)": 217.8, "CCSD(T)": 204.3}, "agreement": "The 5 values agree on its sign. They span 62 kJ/mol, or 27% of ωB97M-V's.", "its_parts_kJ_per_mol": {"ωB97M-V electronic energy": 249.0, "spin–orbit shift": 0.0, "PBE0-D3(BJ) zero-point energy": -17.2, "heating to 298 K": -0.5}, "PBE0-D3(BJ)_entropy_at_298_K_J_per_mol_K": -2, "ωB97M-V_Gibbs_energy_at_1_bar_kJ_per_mol": {"298 K": 232, "500 K": 232, "700 K": 232}, "D3(BJ)_dispersion's_part_of_PBE0's_value_kJ_per_mol": 6.3}, "saddle_in_PBE0-D3(BJ)": {"imaginary_wavenumber_cm⁻¹": 505, "breaking": [{"bond": "C–H", "length_Å": 1.301, "order": 0.5}, {"bond": "S–N", "length_Å": 2.38, "order": 0.39}], "forming": [{"bond": "S–H", "length_Å": 1.693, "order": 0.38}], "moving_hydrogen's_intrinsic_charge_e": 0.1, "centre's_intrinsic_charge_e": 0.17, "atoms_Å": "S 0.000 0.000 0.000; C -0.142 -0.784 3.447; C 0.970 -0.534 2.442; N 0.622 0.461 1.440; C 0.745 1.846 1.881; C 0.508 2.872 0.800; H -1.039 -1.138 2.935; H -0.397 0.120 4.003; H 0.163 -1.544 4.169; H 1.878 -0.200 2.957; H 1.208 -1.456 1.914; H 0.049 2.020 2.711; H 1.753 1.968 2.294; H -0.509 2.820 0.414; H 0.673 3.868 1.214; H 1.189 2.729 -0.040; C 1.804 0.892 -2.915; C 0.300 0.748 -2.951; N -0.113 -0.484 -2.328; C -1.421 -0.617 -2.018; C -2.497 0.296 -2.573; H 2.147 0.962 -1.880; H 2.128 1.786 -3.451; H 2.282 0.020 -3.364; H -0.169 1.635 -2.502; H -0.041 0.725 -3.998; H -1.723 -1.666 -1.947; H -1.478 -0.353 -0.746; H -3.472 0.016 -2.173; H -2.538 0.213 -3.663; H -2.317 1.342 -2.324"}}, "rates": {"method": "Transition-state theory for this one path, with no tunnelling or recrossing. It's capped where the step or its reverse would outrun the collisions of hard spheres 5 Å across. It's the forward rate alone, in the high-pressure limit, so a small molecule at a reactor's pressure can be far slower, and a surface far faster. The rates aren't checked against measurements, and an error of 10 kJ/mol changes one 8-fold at 300 °C. The methods share their entropies, whose error can be tenfold too, and isn't in the spread.", "200 °C": {"log10_of_the_rate_per_s": {"ωB97M-V": -12.6, "PBE0-D3(BJ)": -9.3, "r²SCAN-D4": -5.8, "ωB97M(2)": -11.1, "CCSD(T)": -9.7}, "spread_across_methods_in_powers_of_ten": 6.8, "in_ωB97M-V": {"set_by": "the saddle", "ΔH_kJ_per_mol": 231, "log10_of_the_prefactor_of_exp(−ΔH/RT)_per_s": 12.9}}, "300 °C": {"log10_of_the_rate_per_s": {"ωB97M-V": -8.1, "PBE0-D3(BJ)": -5.3, "r²SCAN-D4": -2.5, "ωB97M(2)": -6.9, "CCSD(T)": -5.6}, "spread_across_methods_in_powers_of_ten": 5.6, "in_ωB97M-V": {"set_by": "the saddle", "ΔH_kJ_per_mol": 231, "log10_of_the_prefactor_of_exp(−ΔH/RT)_per_s": 13.0}}, "400 °C": {"log10_of_the_rate_per_s": {"ωB97M-V": -4.9, "PBE0-D3(BJ)": -2.5, "r²SCAN-D4": -0.1, "ωB97M(2)": -3.8, "CCSD(T)": -2.8}, "spread_across_methods_in_powers_of_ten": 4.8, "in_ωB97M-V": {"set_by": "the saddle", "ΔH_kJ_per_mol": 231, "log10_of_the_prefactor_of_exp(−ΔH/RT)_per_s": 13.0}}}, "species": [{"species": "S(NEt2)2", "name": "bis(diethylamido)sulfur", "formula": "C8H20N2S", "spin": "singlet", "starts_relaxed": {"by the learned potential": 48, "by DFT, until clearly higher": 2}, "in_PBE0-D3(BJ)": {"bonds_to_the_centre": [{"ligand": "NEt2", "count": 1, "distances_Å": {"S–N": 1.683}, "bond_order": 0.96, "relaxed_force_constant_N_per_m": 310, "ligand's_intrinsic_charge_e": -0.19}, {"ligand": "NEt2", "count": 1, "distances_Å": {"S–N": 1.672}, "bond_order": 0.95, "relaxed_force_constant_N_per_m": 321, "ligand's_intrinsic_charge_e": -0.21}], "angles_degrees": {"N–S–N": [107]}, "centre's_charge_e": {"intrinsic": 0.4, "Bader": 0.89}, "dipole_moment_D": 1.81, "highest_filled_level_eV": -6.28, "orbital_gap_eV": 6.06, "zero_point_energy_kJ_per_mol": 734.2, "entropy_at_298_K_J_per_mol_K": 506, "strongest_harmonic_infrared_bands_[cm⁻¹,km/mol]": [[1401, 88], [2980, 91], [3047, 82], [3124, 70], [3132, 94]], "atoms_Å": "S 0.000 0.000 0.000; C -0.135 -2.062 2.364; C 1.178 -1.636 1.747; N 1.150 -0.286 1.195; C 2.488 0.236 0.942; C 2.521 1.730 0.711; H -0.936 -2.091 1.625; H -0.432 -1.367 3.150; H -0.034 -3.058 2.799; H 1.954 -1.644 2.517; H 1.497 -2.361 0.981; H 3.089 -0.003 1.824; H 2.957 -0.292 0.097; H 2.086 2.259 1.561; H 3.553 2.062 0.586; H 1.960 2.012 -0.179; C 2.348 -0.958 -2.906; C 1.056 -0.283 -2.483; N 0.427 -0.914 -1.334; C -0.309 -2.141 -1.592; C -1.703 -1.923 -2.157; H 3.081 -0.934 -2.097; H 2.777 -0.450 -3.773; H 2.186 -2.001 -3.182; H 1.249 0.757 -2.218; H 0.360 -0.262 -3.332; H 0.283 -2.753 -2.281; H -0.373 -2.705 -0.660; H -2.199 -2.878 -2.346; H -1.670 -1.372 -3.099; H -2.312 -1.356 -1.451"}}, {"species": "SH(NEt2)", "name": "(diethylamido)hydridosulfur", "formula": "C4H11NS", "spin": "singlet", "starts_relaxed": {"by the learned potential": 36, "by DFT, until clearly higher": 3}, "in_PBE0-D3(BJ)": {"bonds_to_the_centre": [{"ligand": "H", "count": 1, "distances_Å": {"S–H": 1.362}, "bond_order": 0.92, "relaxed_force_constant_N_per_m": 363, "ligand's_intrinsic_charge_e": 0.06}, {"ligand": "NEt2", "count": 1, "distances_Å": {"S–N": 1.69}, "bond_order": 0.99, "relaxed_force_constant_N_per_m": 340, "ligand's_intrinsic_charge_e": -0.15}], "angles_degrees": {"H–S–N": [100]}, "centre's_charge_e": {"intrinsic": 0.09, "Bader": 0.46}, "dipole_moment_D": 1.7, "highest_filled_level_eV": -6.88, "orbital_gap_eV": 6.68, "zero_point_energy_kJ_per_mol": 389.4, "entropy_at_298_K_J_per_mol_K": 364, "strongest_harmonic_infrared_bands_[cm⁻¹,km/mol]": [[2519, 43], [2954, 118], [3057, 40], [3070, 45], [3133, 43]], "atoms_Å": "S 0.000 0.000 0.000; H 0.054 1.326 0.309; C 2.110 -1.167 2.012; C 2.481 -0.199 0.912; N 1.637 -0.318 -0.272; C 2.199 0.358 -1.435; C 1.541 -0.039 -2.736; H 2.809 -1.066 2.845; H 1.104 -0.977 2.385; H 2.152 -2.194 1.647; H 2.469 0.836 1.294; H 3.504 -0.401 0.582; H 2.157 1.453 -1.305; H 3.258 0.086 -1.468; H 1.608 -1.117 -2.884; H 2.039 0.458 -3.571; H 0.488 0.243 -2.751"}}, {"species": "EtN=CHMe", "name": "N-ethylethanimine", "formula": "C4H9N", "smiles": "CC=NCC", "spin": "singlet"}], "notes_on_the_results": {"doubts": ["ωB97M-V's barrier is 27 kJ/mol above CCSD(T)'s 222 (both electronic), so the main value is unsure."]}, "run_times": ["search over shapes, conformers and spins, with the learned potential OrbMol-v2, 3 runs (14 to 31 atoms): 39 to 213 s each on 4 vCPUs (AMD EPYC).", "PBE0-D3(BJ) relaxations and vibrations, in the DFT code (31 atoms): 196 s on 16 vCPUs (AMD EPYC).", "single points in four functionals, with PBE0's charges and bond orders, in the DFT code, 2 runs (31 atoms): 121 to 162 s each on 16 vCPUs (AMD EPYC).", "PBE0-D3(BJ) relaxations and vibrations, in the DFT code (17 atoms): 89 s on 8 vCPUs (AMD EPYC).", "single points in four functionals, with PBE0's charges and bond orders, in the DFT code (17 atoms): 68 s on 8 vCPUs (AMD EPYC).", "PBE0-D3(BJ) relaxations and vibrations, in the DFT code (14 atoms): 23 s on 4 vCPUs (AMD EPYC).", "single points in four functionals, with PBE0's charges and bond orders, in the DFT code (14 atoms): 47 s on 4 vCPUs (AMD EPYC).", "CCSD(T) in a triple-zeta basis, and MP2 in a quadruple-zeta one, in the DFT code, 2 runs (31 atoms): 45 s each on one H200.", "CCSD(T) in a triple-zeta basis, and MP2 in a quadruple-zeta one, in the DFT code, 2 runs (14 to 17 atoms): 19 to 99 s each on 16 vCPUs (AMD EPYC).", "search for the saddle point, with the learned potential OrbMol-v2 (31 atoms): 1,563 s on 4 vCPUs (AMD EPYC).", "PBE0-D3(BJ) saddle search and vibrations, in the DFT code (31 atoms): 255 s on 16 vCPUs (Intel Xeon)."]}